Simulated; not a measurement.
{"formula": "Ba2SnAs2", "space_group": "P4/mbm", "property": "optical response and colour of a metal", "method": {"name": "r²SCAN+rVV10", "program": "dft", "known_error": "In our tests on 21 metals, its reflectance near 633 nm missed the measured one by 4 percentage points in the median, but by 19 to 28 in copper, TiN and AuAl₂, and in an earlier test by 38 in VN."}, "notes": ["The spectrum is that of independent particles, without local fields or spin–orbit coupling. The free electrons' damping isn't calculated, but taken as 0.1 eV. The transitions between bands are smeared by 0.1 eV, and their lifetimes, which would smooth peaks and dips, are left out.", "A reflectance is a flat surface's at normal incidence, and the colour is that of its mirror reflection in daylight. They and ε are means over polarisations. The film is free-standing and has that mean ε, and the sunlight is AM1.5G. The sphere is far smaller than the wavelength, and a value for a range is a mean over photon energy.", "The lowest plasmon is taken as the first energy at which ε₁ rises through zero with an ε₂ under 2, or under 5 if that zero is sharp. The strongest peak of energy loss can lie far higher."], "structure": {"cell": {"a": 7.931, "c": 4.863}, "sites": [["Ba", "4g", 0.1822, 0.6822, 0], ["Sn", "2b", 0, 0, 0.5], ["As", "4h", 0.3876, 0.8876, 0.5]], "relaxed_in": "r²SCAN+rVV10", "starting_structure": "a calculated one from the Alexandria database"}, "values": {"unscreened_plasma_energy_of_free_electrons_eV": 2.55, "least_unscreened_plasma_energy_over_polarisations_eV": 2.29, "polarisation_of_plasmon_and_onset": "along c", "lowest_plasmon_eV": 1.31, "interband_onset_eV": null, "width_of_clear_window_above_plasmon_eV": 0.0, "reflectance_percent": {"450 nm": 42, "550 nm": 42, "633 nm": 39, "650 nm": 38}, "permittivity_at_633_nm": {"ε1": 7.9, "ε2": 14}, "interband_ε2": {"0.5 eV": 24, "0.75 eV": 17, "1 eV": 14, "1.25 eV": 13, "1.5 eV": 9.0, "2 eV": 14, "3 eV": 11, "5 eV": 5.6}, "colour_CIELAB": {"L*": 70, "a*": -2, "b*": -1, "C*": 2}, "sunlight_absorbed_by_an_opaque_piece_percent": 56, "daylight_through_a_10_nm_film_percent": 31, "width_of_hyperbolic_range_eV": 0.0, "absorption_of_a_small_sphere_in_water_um2_per_um3": {"400 to 700 nm": 13, "700 to 1350 nm": 10}, "mean_interband_ε2_from_800_to_2500_nm": 15}, "ground_state": {"method": "r²SCAN+rVV10", "program": "dft", "energy_above_hull_meV_per_atom": 112, "magnetic_order": "none"}, "notes_on_the_results": {"notes": ["The free electrons' plasma energy is 2.55 eV (2.3 across c and 3.0 along c). The plasmon is given for light polarised along c, where the crystal conducts best. With the transitions between bands, the lowest plasmon lies at 1.31 eV, where that polarisation's ε₁ rises through zero and ε₂, with the free electrons' part, is 2.0. With such a loss a zero counts only if its width is under a fifth of its energy, and this one's width is 0.24 eV, which depends on the assumed damping. By axis, the lowest plasmons are: none under 8 eV (a zero at 0.62 eV is too damped) across c and 1.31 eV along c.", "Up to 8 eV, the mean ε₂ of the transitions between bands has a local peak of 15 at 2.2 eV. For light polarised along c, the ε₂ of the transitions between bands is already over 1 at 0.3 eV, the lowest energy that is looked at, so no onset is given. It is over 1 at the plasmon, so no clear window, in which it would stay under 1, opens there.", "At 633 nm, by axis, ε is 9.4 + 19i across c and 4.8 + 3.5i along c. Depending on the polarisation, it reflects 48% across c and 20% along c, a contrast of 28 points.", "Between 0.5 and 5 eV, a small sphere of it in water absorbs with its most prominent peak at 1.14 eV, where its cross-section for each volume is 20 μm² per μm³ and ε is −3.4 + 2.4i for the polarisation that absorbs most. By 5 eV that cross-section has risen further, to 89. The sphere's plasmon needs ε₁ near −3.5 and a small ε₂.", "From 3.38 eV to 6.48 eV, ε₁ is negative for one polarisation and positive for another, and that is the widest of several such stretches. But to count as hyperbolic it has to be larger in size than ε₂ in both, and no such range is 0.05 eV wide. Within that stretch it comes nearest at 4.05 eV, where ε is −5.3 + 10i across c and 4.0 + 7.8i along c.", "The remaining notes are on the crystal's structure and ground state.", "Another structure of this formula, one built by analogy with a form of Ba₂GeAs₂, in space group P2_1/c, lies 100 meV per atom below the crystal."]}, "run_times": {"this_property": ["r²SCAN+rVV10 single point with independent-particle optics (10 atoms, 192 k-points, 96-point k-mesh for the optics, 168 bands, k·p interpolation between the k-points): 2.3 min on 4 vCPUs (Intel Xeon)."]}}